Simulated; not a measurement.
{"material": "amorphous SiO₂/largely crystalline HfO₂ with an oxide layer of 50% Ce and 50% In", "family": "dipole layers between amorphous silica and largely crystalline hafnia", "design": {"dopant": "Ce", "codopant": "In", "share": 50}, "added_cations_1e14_per_cm2": {"Ce": 3.63, "In": 3.63}, "method": "Learned potentials made this structure. NEP89 quenched the two films, and PET-MAD relaxed them, and then, with every mass set to 25 u, melted the middle of the stack at 5000 K, held it at 3200 K for 4.5 ps, cooled it to 1400 K in 9 ps and then to 100 K, and relaxed it. r²SCAN at 500 eV (PAW, Γ point, dipole correction) then relaxed it for up to 12 steps, towards 0.12 eV/Å. Atoms tagged 0 stayed where the potentials put them, and those tagged 2 moved as one body. The undoped stacks' and crystalline oxides' values were calculated beforehand in the DFT code, with the same PAW files. A threshold shift is the vacuum step of a blank, which is the same stack with a layer of HfO₂, less this stack's.", "check_against_measurements": "This method missed its check: for six elements, differences between mean shifts were 0.32 V off, where 0.25 was allowed and predicting no change gives 0.44. That supports a large change's direction, and not its size. The other quantities are unchecked. No measured shift was compared for Ce. No measured shift was compared for In.", "limits": "There is no silicon channel, gate metal or fixed charge, and the layer was put at the interface by hand. The potentials have no explicit long-range electrostatics. PET-MAD's energies favour large dipoles more than r²SCAN's do, so it probably exaggerates differences between layers. The slab's free faces can set its gap. The melt's height is fixed by an assumed volume for each oxide, which the added thickness mostly repeats.", "note": "This is one small glass. Its step scatters from glass to glass by 0.6 to 1.2 V, depending on the layer, so only the mean of many is a prediction. A state's shares are as the DFT code divides it among the atoms, and another division would give other shares.", "zero_of_the_shifts": "The blank only adds HfO₂ to HfO₂, which should shift nothing, yet its vacuum step lies 0.26 ± 0.05 V from that of the stack with no layer, for an unknown cause. So the zero of these shifts is unsure by about that much, and those from the blank were mostly more negative than the measured ones.", "threshold_shift_of_all_cells_V": {"mean": -0.339, "standard_error": 0.061, "cells": 121, "mean_from_the_stack_with_no_layer": -0.083}, "r2SCAN": {"vacuum_step_hafnia_less_silica_eV": -0.941, "slab_gap_eV": 0.594, "highest_filled_state_shares": {"Si": 0.0, "O": 0.95, "Hf": 0.04, "In": 0.0, "Ce": 0.0}, "lowest_empty_state_shares": {"Si": 0.0, "O": 0.03, "Hf": 0.0, "In": 0.0, "Ce": 0.97}, "threshold_shift_V": -0.854, "largest_force_left_eV_per_angstrom": 0.12, "dopants": {"Ce": {"effective_coordination_number": 4.32, "oxygen_bond_angstrom": 2.214, "share_of_its_oxygens_on_Si": 0.7, "share_of_its_oxygens_on_Hf": 0.35}, "In": {"effective_coordination_number": 4.35, "oxygen_bond_angstrom": 2.104, "share_of_its_oxygens_on_Si": 0.56, "share_of_its_oxygens_on_Hf": 0.56}}, "Si_O_Si_bridges": 36, "oxygens_on_one_Si": 24, "O_O_bonds": 0}, "structure_from_the_learned_potentials": {"cell_angstrom": [10.5, 10.5, 29.0], "elements": "Si O O Si O O Si O O O O O O O O O O O Si Si O Si O O O O Si Si O O Si O O Si Si O Si O Si Si O O O O Si Si O O O O O O O Si Si O O O Si Si Si O O Si O O O Si O O O Si O O O O Hf O O O O Hf O O O O Hf O O O O O O Hf O Hf O O Hf O O O O Hf Hf Hf Hf Hf O Hf Hf Hf Hf O Hf Hf Hf O Hf O O O O Hf O Hf O O O O O O O O O O Hf O O Hf O Hf O O O In In O O In Ce In O O Ce Ce O O O O O O O O O Ce", "tags": "0010011010001101100100001001101110110010011110000110110111001001011101011112112111121122221212222122122211212111212211221112211122121222112221121111111111111111111111", "positions_angstrom": [[9.808, 4.388, 5.972], [6.827, 3.411, 7.765], [7.929, 1.584, 11.719], [0.954, 9.727, 6.419], [6.502, 7.398, 5.423], [5.082, 6.609, 9.743], [2.96, 4.466, 9.139], [2.878, 5.903, 8.327], [8.44, 7.683, 9.789], [0.759, 0.532, 5.433], [5.803, 4.938, 5.975], [9.678, 7.114, 7.427], [3.556, 5.26, 13.746], [5.688, 9.724, 9.784], [9.866, 4.404, 7.586], [3.277, 8.376, 9.367], [0.026, 1.171, 11.675], [4.779, 7.23, 7.26], [6.358, 0.833, 6.407], [7.364, 0.755, 13.03], [8.28, 4.0, 5.577], [10.03, 7.358, 5.864], [0.396, 3.266, 5.479], [7.738, 0.859, 7.306], [6.145, 4.262, 10.22], [0.888, 8.255, 5.738], [6.811, 3.658, 6.169], [9.289, 1.651, 10.762], [4.271, 8.158, 11.919], [4.859, 0.7, 7.123], [10.428, 4.216, 9.142], [1.549, 8.539, 11.289], [1.123, 5.554, 18.259], [3.263, 0.778, 7.557], [5.776, 3.22, 9.03], [3.495, 4.791, 10.681], [3.914, 7.117, 8.603], [10.159, 9.804, 7.441], [3.4, 10.494, 17.092], [6.037, 6.415, 6.618], [4.265, 3.652, 8.584], [9.039, 8.256, 15.329], [5.655, 1.775, 9.789], [1.53, 3.745, 9.061], [5.041, 5.308, 10.773], [0.844, 1.93, 6.284], [7.196, 6.24, 7.777], [6.655, 10.052, 5.426], [10.175, 5.834, 5.297], [3.656, 10.419, 11.159], [10.438, 5.6, 9.942], [2.39, 1.992, 6.847], [1.366, 2.838, 13.906], [4.653, 0.484, 9.977], [7.415, 8.677, 5.82], [6.044, 1.299, 13.837], [9.574, 3.086, 9.999], [3.347, 0.955, 9.107], [9.21, 0.554, 7.953], [8.287, 7.394, 8.195], [10.137, 7.765, 14.124], [6.299, 2.237, 5.562], [8.869, 8.301, 5.176], [3.098, 8.85, 10.986], [10.222, 1.77, 7.483], [0.164, 0.86, 15.763], [8.642, 0.462, 13.971], [5.136, 5.63, 13.796], [7.6, 8.695, 7.462], [9.05, 0.55, 9.555], [2.43, 9.941, 7.087], [10.311, 2.324, 16.385], [2.072, 0.562, 17.796], [3.271, 3.508, 15.906], [6.302, 5.389, 20.078], [6.339, 9.079, 23.813], [1.942, 4.596, 14.732], [2.762, 5.557, 20.285], [2.841, 9.081, 23.815], [9.91, 0.222, 20.138], [6.572, 2.581, 19.591], [7.221, 7.229, 15.917], [0.376, 8.08, 18.292], [4.586, 6.676, 21.81], [8.002, 0.273, 17.828], [6.408, 9.212, 16.109], [4.584, 2.678, 23.387], [9.837, 6.64, 23.772], [1.088, 9.4, 22.002], [2.838, 3.826, 23.824], [4.229, 2.92, 18.589], [6.335, 1.385, 23.758], [6.543, 5.672, 16.951], [2.838, 0.016, 22.281], [1.08, 1.43, 21.802], [6.34, 0.016, 22.285], [4.584, 1.425, 21.801], [8.272, 5.86, 14.954], [9.839, 0.02, 22.288], [9.839, 9.083, 23.819], [9.782, 5.774, 20.058], [4.589, 9.398, 21.996], [8.088, 1.429, 21.805], [4.589, 7.932, 23.391], [1.135, 1.244, 19.514], [8.352, 1.486, 19.596], [1.085, 2.678, 23.392], [7.678, 4.233, 15.847], [6.332, 3.827, 23.814], [2.743, 4.211, 17.756], [10.161, 4.097, 18.753], [6.02, 4.13, 18.372], [8.091, 7.932, 23.392], [5.955, 4.34, 14.412], [6.336, 5.266, 22.291], [2.836, 5.267, 22.297], [4.405, 6.73, 19.694], [2.552, 5.858, 16.292], [1.088, 7.934, 23.397], [9.836, 1.387, 23.762], [4.358, 5.385, 18.219], [2.907, 0.551, 20.231], [2.882, 7.832, 19.072], [9.838, 5.27, 22.298], [8.091, 6.678, 21.809], [1.199, 6.888, 19.732], [5.97, 7.993, 19.528], [6.285, 2.966, 16.717], [8.088, 4.152, 22.004], [8.092, 9.401, 21.999], [3.035, 10.322, 13.661], [2.838, 6.639, 23.768], [4.656, 10.427, 18.203], [2.834, 1.385, 23.752], [1.087, 4.153, 22.01], [6.341, 6.636, 23.762], [6.524, 9.435, 18.223], [9.017, 2.808, 15.556], [4.583, 4.149, 21.999], [8.086, 2.68, 23.391], [9.835, 3.829, 23.824], [4.784, 1.369, 19.706], [1.579, 3.138, 19.114], [1.084, 6.681, 21.814], [3.235, 9.038, 16.354], [7.876, 6.722, 19.586], [10.37, 7.37, 10.882], [0.769, 3.652, 16.553], [5.614, 5.829, 12.191], [4.973, 2.559, 15.181], [6.4, 8.27, 11.14], [8.725, 10.285, 15.909], [0.626, 9.067, 14.209], [7.872, 7.866, 17.85], [4.662, 9.556, 14.328], [1.506, 7.597, 16.655], [9.595, 2.936, 20.226], [4.125, 0.795, 15.872], [0.587, 6.49, 14.654], [5.587, 7.048, 14.503], [6.496, 0.134, 20.059], [9.968, 2.01, 17.981], [6.718, 9.762, 12.595], [8.353, 4.317, 17.907], [9.427, 7.544, 12.68], [0.904, 0.728, 13.567]]}, "structure_after_r2SCAN": {"cell_angstrom": [10.5, 10.5, 29.0], "elements": "Si O O Si O O Si O O O O O O O O O O O Si Si O Si O O O O Si Si O O Si O O Si Si O Si O Si Si O O O O Si Si O O O O O O O Si Si O O O Si Si Si O O Si O O O Si O O O Si O O O O Hf O O O O Hf O O O O Hf O O O O O O Hf O Hf O O Hf O O O O Hf Hf Hf Hf Hf O Hf Hf Hf Hf O Hf Hf Hf O Hf O O O O Hf O Hf O O O O O O O O O O Hf O O Hf O Hf O O O In In O O In Ce In O O Ce Ce O O O O O O O O O Ce", "tags": "0010011010001101100100001001101110110010011110000110110111001001011101011112112111121122221212222122122211212111212211221112211122121222112221121111111111111111111111", "positions_angstrom": [[9.808, 4.388, 5.972], [6.827, 3.411, 7.765], [7.989, 1.694, 11.669], [0.954, 9.727, 6.419], [6.502, 7.398, 5.423], [5.11, 6.645, 9.698], [2.976, 4.478, 9.153], [2.878, 5.903, 8.327], [8.427, 7.692, 9.783], [0.759, 0.532, 5.433], [5.803, 4.938, 5.975], [9.678, 7.114, 7.427], [3.665, 5.545, 13.55], [5.717, 9.726, 9.78], [9.866, 4.404, 7.586], [3.296, 8.403, 9.336], [0.112, 1.277, 11.571], [4.779, 7.23, 7.26], [6.358, 0.833, 6.407], [7.443, 0.881, 12.984], [8.28, 4.0, 5.577], [10.03, 7.358, 5.864], [0.396, 3.266, 5.479], [7.738, 0.859, 7.306], [6.173, 4.276, 10.197], [0.888, 8.255, 5.738], [6.811, 3.658, 6.169], [9.329, 1.716, 10.711], [4.346, 8.206, 11.848], [4.859, 0.7, 7.123], [10.447, 4.258, 9.128], [1.613, 8.556, 11.272], [1.285, 5.969, 18.011], [3.263, 0.778, 7.557], [5.782, 3.229, 9.023], [3.552, 4.836, 10.676], [3.914, 7.117, 8.603], [10.159, 9.804, 7.441], [3.508, 10.816, 16.94], [6.037, 6.415, 6.618], [4.265, 3.652, 8.584], [9.197, 8.478, 15.221], [5.679, 1.788, 9.786], [1.543, 3.764, 9.084], [5.1, 5.358, 10.721], [0.844, 1.93, 6.284], [7.196, 6.24, 7.777], [6.655, 10.052, 5.426], [10.175, 5.834, 5.297], [3.7, 10.448, 11.142], [10.463, 5.65, 9.922], [2.39, 1.992, 6.847], [1.566, 3.092, 13.712], [4.691, 0.497, 9.954], [7.415, 8.677, 5.82], [6.114, 1.468, 13.739], [9.566, 3.146, 9.953], [3.368, 0.959, 9.104], [9.21, 0.554, 7.953], [8.287, 7.394, 8.195], [10.252, 7.993, 13.981], [6.299, 2.237, 5.562], [8.869, 8.301, 5.176], [3.149, 8.884, 10.946], [10.222, 1.77, 7.483], [0.35, 1.21, 15.584], [8.718, 0.6, 13.914], [5.237, 5.886, 13.657], [7.6, 8.695, 7.462], [9.061, 0.569, 9.554], [2.43, 9.941, 7.087], [10.44, 2.69, 16.152], [2.169, 0.865, 17.609], [3.407, 3.849, 15.754], [6.497, 5.782, 19.842], [6.524, 9.486, 23.58], [2.043, 4.889, 14.55], [2.932, 5.927, 20.029], [3.026, 9.488, 23.582], [10.076, 0.602, 19.912], [6.757, 2.968, 19.377], [7.336, 7.538, 15.717], [0.526, 8.47, 18.056], [4.771, 7.083, 21.577], [8.169, 0.587, 17.624], [6.414, 9.466, 15.938], [4.769, 3.085, 23.154], [10.022, 7.047, 23.538], [1.273, 9.807, 21.768], [3.023, 4.234, 23.591], [4.403, 3.338, 18.405], [6.52, 1.792, 23.524], [6.704, 5.989, 16.727], [3.023, 0.422, 22.048], [1.265, 1.837, 21.569], [6.525, 0.423, 22.052], [4.769, 1.832, 21.568], [8.324, 6.174, 14.667], [10.024, 0.427, 22.054], [10.024, 9.49, 23.586], [9.963, 6.152, 19.829], [4.774, 9.805, 21.762], [8.273, 1.836, 21.572], [4.774, 8.339, 23.158], [1.284, 1.647, 19.319], [8.521, 1.864, 19.366], [1.27, 3.085, 23.158], [7.831, 4.537, 15.608], [6.518, 4.234, 23.581], [2.93, 4.638, 17.57], [10.333, 4.489, 18.512], [6.189, 4.507, 18.17], [8.276, 8.339, 23.159], [6.047, 4.601, 14.267], [6.521, 5.674, 22.057], [3.021, 5.674, 22.064], [4.571, 7.128, 19.479], [2.691, 6.222, 16.035], [1.273, 8.341, 23.163], [10.021, 1.794, 23.529], [4.548, 5.812, 17.98], [3.078, 0.986, 20.005], [3.054, 8.259, 18.918], [10.023, 5.677, 22.065], [8.276, 7.085, 21.576], [1.382, 7.29, 19.504], [6.132, 8.383, 19.332], [6.462, 3.283, 16.536], [8.274, 4.559, 21.771], [8.277, 9.808, 21.766], [3.096, 10.538, 13.55], [3.023, 7.046, 23.535], [4.796, 10.813, 17.999], [3.019, 1.792, 23.519], [1.272, 4.56, 21.776], [6.526, 7.043, 23.529], [6.653, 9.804, 18.024], [9.182, 3.134, 15.253], [4.768, 4.556, 21.766], [8.271, 3.088, 23.158], [10.02, 4.236, 23.591], [4.954, 1.767, 19.492], [1.73, 3.52, 18.829], [1.269, 7.088, 21.581], [3.385, 9.349, 16.211], [8.069, 7.124, 19.383], [10.41, 7.448, 10.802], [0.881, 4.031, 16.301], [5.766, 5.971, 12.061], [5.092, 2.846, 15.067], [6.456, 8.312, 11.175], [9.068, 10.508, 15.842], [0.793, 9.246, 14.221], [8.014, 8.234, 17.627], [4.776, 9.831, 14.273], [1.596, 7.955, 16.383], [9.801, 3.303, 19.977], [4.17, 1.114, 15.682], [0.662, 6.662, 14.401], [5.703, 7.331, 14.28], [6.658, 0.522, 19.827], [10.092, 2.38, 17.737], [6.781, 9.889, 12.55], [8.542, 4.664, 17.628], [9.496, 7.882, 12.552], [1.112, 0.987, 13.432]]}, "run_times": ["melt and quench of 2 cells with the learned potential PET-MAD, 64 runs (166 atoms): 2,064 to 6,425 s each on 4 vCPUs (AMD EPYC, Intel Xeon).", "r²SCAN relaxation, 127 runs (166 atoms): 439 to 4,465 s each on 16 vCPUs (AMD EPYC, Intel Xeon).", "HSE06 single point, 4 runs (166 atoms): 802 to 1,595 s each on 16 vCPUs (AMD EPYC, Intel Xeon).", "r²SCAN relaxation, with no result as it passed its time limit: 21,604 s on 16 vCPUs (AMD EPYC)."]}